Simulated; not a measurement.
{"formula": "Cu3Sb", "space_group": "P6_3/mmc", "property": "optical response and colour of a metal", "method": {"name": "r²SCAN", "program": "dft", "known_error": "In our tests on 21 metals, its reflectance near 633 nm missed the measured one by 4 percentage points in the median, but by 19 to 28 in copper, TiN and AuAl₂, and in an earlier test by 38 in VN."}, "notes": ["The spectrum is that of independent particles, without local fields or spin–orbit coupling. The free electrons' damping isn't calculated, but taken as 0.1 eV. The transitions between bands are smeared by 0.1 eV, and their lifetimes, which would smooth peaks and dips, are left out.", "A reflectance is a flat surface's at normal incidence, and the colour is that of its mirror reflection in daylight. They and ε are means over polarisations. The film is free-standing and has that mean ε, and the sunlight is AM1.5G. The sphere is far smaller than the wavelength, and a value for a range is a mean over photon energy.", "r²SCAN puts the filled d bands of Cu too high, so any transitions from them begin too low, in a true metal by some tenths of an eV.", "The lowest plasmon is taken as the first energy at which ε₁ rises through zero with an ε₂ under 2, or under 5 if that zero is sharp. The strongest peak of energy loss can lie far higher. Over 8 eV ε₁ often grazes zero, so the plasmon can be many eV wide, and another zero could have counted. Its energy hasn't been tested against measurement."], "structure": {"cell": {"a": 5.638, "c": 4.233}, "sites": [["Cu", "6h", 0.8487, 0.6974, 0.25], ["Sb", "2c", "1/3", "2/3", 0.25]], "relaxed_in": "r²SCAN", "starting_structure": "a calculated one from the Alexandria database"}, "values": {"unscreened_plasma_energy_of_free_electrons_eV": 5.15, "least_unscreened_plasma_energy_over_polarisations_eV": 4.99, "polarisation_of_plasmon_and_onset": "none, as they are those of the mean ε", "lowest_plasmon_eV": 14.79, "interband_onset_eV": null, "reflectance_percent": {"450 nm": 57, "550 nm": 68, "633 nm": 73, "650 nm": 73}, "permittivity_at_633_nm": {"ε1": -18, "ε2": 25}, "interband_ε2": {"0.5 eV": 53, "0.75 eV": 60, "1 eV": 51, "1.25 eV": 42, "1.5 eV": 43, "2 eV": 23, "3 eV": 12, "5 eV": 7.8}, "plasmonic_quality_−ε1/ε2_at_633_nm": 0.71, "colour_CIELAB": {"L*": 86, "a*": 0, "b*": 9, "C*": 9}, "sunlight_absorbed_by_an_opaque_piece_percent": 32, "daylight_through_a_10_nm_film_percent": 21, "width_of_hyperbolic_range_eV": 0.0, "absorption_of_a_small_sphere_in_water_um2_per_um3": {"400 to 700 nm": 16, "700 to 1350 nm": 3.1}, "mean_interband_ε2_from_800_to_2500_nm": 51}, "ground_state": {"method": "r²SCAN", "program": "dft", "energy_above_hull_meV_per_atom": 89, "magnetic_order": "none"}, "notes_on_the_results": {"notes": ["The free electrons' plasma energy is 5.15 eV (5.0 across c and 5.5 along c). With the transitions between bands, the lowest plasmon lies at 14.79 eV, where the mean ε₁ rises through zero and ε₂, with the free electrons' part, is 0.74.", "Up to 8 eV, the mean ε₂ of the transitions between bands has a local peak of 67 at 0.8 eV. It is already over 1 at 0.3 eV, the lowest energy that is looked at, so no onset is given. A clear window, in which it stays under 1 just above the plasmon, is looked for only where the plasmon lies under 5 eV.", "The absorption of a small sphere of it in water has no strong, clear peak between 0.5 and 5 eV, but rises to 66 μm² per μm³ by 5 eV. The sphere's plasmon needs ε₁ near −3.5 and a small ε₂.", "From 4.38 eV to 4.75 eV, ε₁ is negative for one polarisation and positive for another, and that is the widest of several such stretches. But to count as hyperbolic it has to be larger in size than ε₂ in both, and no such range is 0.05 eV wide. Within that stretch it comes nearest at 4.56 eV, where ε is −3.1 + 6.9i across c and 0.63 + 8.0i along c."]}, "run_times": {"this_property": ["r²SCAN single point with independent-particle optics (8 atoms, 640 k-points, 111 bands, k·p interpolation between the k-points): 62 s on 4 vCPUs (Intel Xeon)."]}}